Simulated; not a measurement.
{"formula": "Ba2PdAu7", "space_group": "P-4m2", "property": "electric field gradients and quadrupole couplings", "method": {"name": "r²SCAN", "program": "our DFT code", "known_error": "These runs use's own PAW data, which differ from the ground state's."}, "notes": ["The gradients are for atoms at rest. Vzz is the tensor's principal value of largest size. A coupling is the size of eQVzz/h, for the isotope's tabulated quadrupole moment Q (Stone, IAEA, INDC(NDS)-0833, 2021). A site's number counts its element's sites in the structure's order.", "Spin–orbit coupling is left out, which can move the gradients at and beside Au. In our tests it moved some heavy elements' by next to nothing, and Bi's in Bi₂Se₃ by over half."], "caution": "Some of these results are doubtful; see the notes after them.", "structure": {"cell": {"a": 4.414, "c": 12.12}, "sites": [["Ba", "2g", 0, 0.5, 0.2452], ["Pd", "1a", 0, 0, 0], ["Au", "1b", 0.5, 0.5, 0], ["Au", "1c", 0.5, 0.5, 0.5], ["Au", "1d", 0, 0, 0.5], ["Au", "2g", 0, 0.5, 0.642], ["Au", "2g", 0, 0.5, 0.8618]], "relaxed_in": "r²SCAN", "starting_structure": "a calculated one from the Alexandria database"}, "values": {"sites": {"Ba": {"Vzz_1e21_V_per_m2": 2.66, "asymmetry": 0.33, "isotope": "137Ba", "quadrupole_coupling_size_MHz": 15.2, "highest_NQR_line_MHz": 7.72}, "Pd": {"Vzz_1e21_V_per_m2": 3.19, "asymmetry": 0.0, "isotope": "105Pd", "quadrupole_coupling_size_MHz": 50.9, "highest_NQR_line_MHz": 15.3}, "Au1": {"Vzz_1e21_V_per_m2": 15.2, "asymmetry": 0.0, "Vzz_axis": "along c", "isotope": "197Au", "quadrupole_coupling_size_MHz": 201, "highest_NQR_line_MHz": 100}, "Au2": {"Vzz_1e21_V_per_m2": 11.2, "asymmetry": 0.0, "Vzz_axis": "along c", "isotope": "197Au", "quadrupole_coupling_size_MHz": 149, "highest_NQR_line_MHz": 74.4}, "Au3": {"Vzz_1e21_V_per_m2": 10.1, "asymmetry": 0.0, "Vzz_axis": "along c", "isotope": "197Au", "quadrupole_coupling_size_MHz": 134, "highest_NQR_line_MHz": 66.9}, "Au4": {"Vzz_1e21_V_per_m2": -26.3, "asymmetry": 0.06, "Vzz_axis": "along c (towards a neighbouring Au)", "isotope": "197Au", "quadrupole_coupling_size_MHz": 348, "highest_NQR_line_MHz": 174}, "Au5": {"Vzz_1e21_V_per_m2": -29.9, "asymmetry": 0.03, "Vzz_axis": "along c (towards a neighbouring Au)", "isotope": "197Au", "quadrupole_coupling_size_MHz": 395, "highest_NQR_line_MHz": 197}}}, "ground_state": {"method": "r²SCAN", "program": "our DFT code", "energy_above_hull_meV_per_atom": 65, "magnetic_order": "none"}, "repeats": [{"of": "a calculation of field gradients", "report": ["Electric field gradients at Au, by VASP in r²SCAN, for the crystal at rest. Vzz is the tensor's principal value of largest size, in 10²¹ V/m², and η its asymmetry. C_Q is the size of eQVzz/h, for ¹⁹⁷Au, which has spin 3/2 and Q = +547 mb. Every atom is held where it was in our DFT code's calculation of the field gradients.", "Au1: Vzz = +15.6 along c and η = 0, so ¹⁹⁷Au has C_Q = 206 MHz and its NQR line at 103 MHz.", "Au2: Vzz = +11.0 along c and η = 0, so ¹⁹⁷Au has C_Q = 145 MHz and its NQR line at 72.7 MHz.", "Au3: Vzz = +9.88 along c and η = 0, so ¹⁹⁷Au has C_Q = 131 MHz and its NQR line at 65.3 MHz.", "Au4: Vzz = −28.3 along c (towards a neighbouring Au) and η = 0.05, so ¹⁹⁷Au has C_Q = 375 MHz and its NQR line at 187 MHz.", "Au5: Vzz = −32.0 along c (towards a neighbouring Au) and η = 0.00, so ¹⁹⁷Au has C_Q = 423 MHz and its NQR line at 212 MHz.", "Of these sites Au5 counts, since its gradient is the largest.", "Vzz at other sites: Ba +2.58, Pd +3.10.", "Spin–orbit coupling is left out, which can move the gradients at and beside Au.", "The number of sites follows from the structure, which the repeat holds, so it isn't checked.", "In our repeats of about 150 crystals, VASP's gradients of over 10²¹ V/m² at Os to Hg differed in size from those of our DFT code by a median 19%, and were the larger four times in five."]}], "notes_on_the_results": {"notes": ["By Löwdin's projections in our DFT code, Au1's d orbitals hold 9.76 electrons, and dxy + dx²−y² − (dxz + dyz)/2 − dz² is 0.00, with z along the axis of Vzz; Au4's d orbitals hold 9.73 electrons, and dxy + dx²−y² − (dxz + dyz)/2 − dz² is +0.02, with z along the axis of Vzz; Au5's d orbitals hold 9.72 electrons, and dxy + dx²−y² − (dxz + dyz)/2 − dz² is +0.02, with z along the axis of Vzz. These counts move charge from anions to cations, so they compare only between sites with like neighbours, and to about 0.03 electron. A positive imbalance makes Vzz more positive, but uneven p orbitals, which aren't counted, often outweigh it.", "The gradient at Pd is what is left of large parts that cancel. In our repeats of gradients over 0.3 × 10²¹ V/m² that passed our other checks, our DFT code's and VASP's sizes differed by over a quarter at 3 of 36 sites of Pd.", "The gradient at Au1, Au2, Au3, Au4 and Au5 is less sure than the known error says. Those of linear gold(I) were 11 to 38% too small, and those of square-planar gold(III) up to 1.9 mm/s off, most of all where the measured one is near zero.", "At Ba and Pd, a coarser mesh of k-points may change the gradient by up to a quarter, or by 0.04 × 10²¹ V/m² where it is small."]}, "run_times": {"this_property": ["Our DFT code, r²SCAN single point with electric field gradients (10 atoms, 1,690 k-points): 2.2 min on 4 vCPUs (Intel Xeon).", "Our DFT code, r²SCAN single point with electric field gradients on a coarser k-mesh as a check (10 atoms, 800 k-points): 58 s on 4 vCPUs (Intel Xeon).", "Our DFT code, r²SCAN single point (10 atoms, 384 k-points): 1.9 min on 4 vCPUs (Intel Xeon).", "Together these used 21 vCPU-minutes."]}}